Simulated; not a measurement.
{"formula": "BiCoF6", "space_group": "P-1", "property": "electric field gradients and quadrupole couplings", "method": {"name": "r²SCAN+U (U = 2.3 eV on Co)", "program": "dft", "known_error": "In our tests on 74 crystals, none a known magnet or with a U, 83 quadrupole couplings lay typically 10% from the measured ones, but small ones can be far off, and in four salts with nearly degenerate d orbitals Fe's Mössbauer splittings were mostly 1.6 to 3 times too large."}, "notes": ["The gradients are for atoms at rest. Vzz is the tensor's principal value of largest size. A coupling is the size of eQVzz/h, for the isotope's tabulated quadrupole moment Q (Stone, IAEA, INDC(NDS)-0833, 2021, and for Bi arXiv:2503.19488). A site's number counts its element's sites in the structure's order. The gradients are calculated with harder PAW data than usual, which can change the gradients at elements other than Bi by about a tenth.", "Spin–orbit coupling is left out, which can move the gradients at and beside Bi. In our tests it moved some heavy elements' by next to nothing, and Bi's in Bi₂Se₃ by over half.", "The gradients are those of the magnetic state, whose order, uneven filling of the orbitals or slight distortion can give a site a gradient or an asymmetry that the structure's symmetry forbids. Where it makes a site's atoms differ, the largest is given. An NQR line leaves out the hyperfine field of that order, which would split it.", "The remaining notes are on the crystal's structure and ground state.", "In our tests on five chlorides and bromides, the gap in r²SCAN with a U was up to 1.5 eV too narrow. We have tested no fluoride, whose gap may be several eV too narrow.", "r²SCAN+U can choose the wrong magnetic order, or give one to a crystal that really has none.", "With a U, an order of the d orbitals can distort a crystal far more than it really does."], "caution": "Some of these results are doubtful; see the notes after them.", "values": {"sites": {"Bi": {"Vzz_1e21_V_per_m2": 4.95, "asymmetry": 0.86, "Vzz_axis": "at 43° to its shortest bond (to F)", "isotope": "209Bi", "quadrupole_coupling_size_MHz": 50.5, "highest_NQR_line_MHz": 7.89}, "Co1": {"Vzz_1e21_V_per_m2": 19.0, "asymmetry": 0.18, "isotope": "59Co", "quadrupole_coupling_size_MHz": 193, "highest_NQR_line_MHz": 41.3}, "Co2": {"Vzz_1e21_V_per_m2": 18.7, "asymmetry": 0.17, "isotope": "59Co", "quadrupole_coupling_size_MHz": 190, "highest_NQR_line_MHz": 40.7}, "F1": {"Vzz_1e21_V_per_m2": 9.7, "asymmetry": 0.3}, "F2": {"Vzz_1e21_V_per_m2": 10.6, "asymmetry": 0.32}, "F3": {"Vzz_1e21_V_per_m2": 10.8, "asymmetry": 0.31}, "F4": {"Vzz_1e21_V_per_m2": 9.6, "asymmetry": 0.31}, "F5": {"Vzz_1e21_V_per_m2": 10.3, "asymmetry": 0.15}, "F6": {"Vzz_1e21_V_per_m2": 10.7, "asymmetry": 0.33}}}, "structure": {"cell": {"a": 5.207, "b": 5.251, "c": 10.303, "alpha": 75.63, "beta": 89.78, "gamma": 60.8}, "sites": [["Bi", "2i", 0.2341, 0.5176, 0.7502], ["Co", "1a", 0, 0, 0], ["Co", "1f", 0.5, 0, 0.5], ["F", "2i", 0.0552, 0.2254, 0.1105], ["F", "2i", 0.1783, 0.3665, 0.3695], ["F", "2i", 0.2227, 0.1088, 0.8636], ["F", "2i", 0.2251, 0.9413, 0.5966], ["F", "2i", 0.3451, 0.6571, 0.0944], ["F", "2i", 0.4946, 0.7607, 0.3845]], "relaxed_in": "r²SCAN+U (U = 2.3 eV on Co)", "starting_structure": "a calculated one, made by putting other elements into a structure from the Materials Project or the Crystallography Open Database and relaxing it with the learned potential PET-OMat"}, "ground_state": {"method": "r²SCAN+U", "program": "dft", "energy_above_hull_meV_per_atom": 46, "magnetic_order": "ferrimagnetic", "kind_of_order_is_decided_in_this_method": null}, "notes_on_the_results": {"notes": ["By Löwdin's projections, Bi's p orbital along the axis of Vzz holds 0.38 electrons, and the two across it 0.39 each on average. These counts move charge from anions to cations, so they compare only between sites with like neighbours, and to about 0.03 electron. In our tests an imbalance of under 0.2 electron followed the gradient poorly.", "Where the asymmetry is near 1, Vzz's sign and axis say little.", "The remaining notes are on the crystal's structure and ground state.", "The starting structure has space group R-3 with 8 atoms in the primitive cell.", "Its opposed Co moments are equal, as in an antiferromagnet, and it counts as ferrimagnetic only because no symmetry relates their sites.", "Against the structure on which the magnetic orders were first compared, the change to the lowest one's structure strains the crystal by up to 1.6% and shifts atoms by up to 0.25 Å.", "The electrons with a U may settle in several states, and this is the lowest that a search found in this cell.", "The search for the ground state also went on from the structure and moments of another calculation of this crystal, which had ended lower than its usual starts, and whose times aren't counted here. That calculation began from its own structure, in space group R-3, which may have been a measured one.", "An antiferromagnet with a longer period may be lower."]}, "run_times": {"this_property": ["r²SCAN+U single point with electric field gradients (16 atoms, 168 k-points, spin-polarised, 800 eV cutoff): 84 s on 16 vCPUs (Intel Xeon).", "r²SCAN+U single point (16 atoms, 168 k-points, spin-polarised): 2.8 min on 16 vCPUs (Intel Xeon).", "Together these used 67 vCPU-minutes."]}}